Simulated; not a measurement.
{"formula": "Yb2Cd(BO3)2", "space_group": "C2/m", "property": "orbital make-up of the electronic states", "method": {"name": "r²SCAN, with Löwdin's projections of the states", "program": "our DFT code", "known_error": "In our tests on 61 crystals, our DFT code and VASP agreed within 0.05 eV on a centre and 1 point on a share nine times in ten, but another choice of orbitals often changes a share by 10 to 60% of itself, and typically moves a centre by 0.1 eV, or by 0.3 for an early metal's d and 0.7 for a metal's p."}, "notes": ["Our DFT code projects the states on free atoms' orbitals, made orthogonal by Löwdin's method, and our own script averages over energy, so counts and shares are approximate.", "A shell's centre is the mean energy of the middle 80% of its filled states, over all its element's atoms, and its marks are the means around their 10% and 90% points. Its count includes its share of the bonds, so a formally empty shell has one too.", "In our tests against measurement (in arXiv:1505.05245 and arXiv:2007.11150), r²SCAN put the d states of Zn and Cd 1.6 to 3.2 eV too high.", "Energies are from the Fermi level, and states are counted down to −12 eV, or −17 for Cd 4d. A shell may have gaps between its marks, so its centre is a mean and needn't be a level. Weight in a distant band can pull a mark far out, and the centre too.", "Densities of states are of both spins, and are converged to about 5%, except beside narrow peaks and in dips. Those at the Fermi level are averaged over about 0.1 eV, so beside a steep edge they take in its tail.", "Most metals' empty p shells aren't projected on, so their neighbours' counts and shares take in part of that weight.", "The d shell of Yb is wide enough to take in part of the neighbours' states, so its weight in the filled states and at the Fermi level can be too high.", "These states are calculated without spin–orbit coupling, which would split Yb 4f.", "The remaining notes are on the crystal's structure and ground state.", "r²SCAN binds trivalent Yb too weakly, by about 0.6 eV for each Yb atom beyond its usual error, and divalent YbCl₂ by 0.4, in our tests against measurement."], "caution": "Some of these results are doubtful; see the notes after them.", "values": {"filled_shells": {"Yb 5d": {"electrons_per_atom": 0.9, "centre_eV": -7.45, "lower_mark_eV": -10.3, "upper_mark_eV": -4.3}, "Yb 4f": {"electrons_per_atom": 13.9, "centre_eV": -0.13, "lower_mark_eV": -0.2, "upper_mark_eV": 0.0}, "Cd 4d": {"electrons_per_atom": 9.9, "centre_eV": -10.7, "lower_mark_eV": -11.4, "upper_mark_eV": -8.3}, "B 2p": {"electrons_per_atom": 1.1, "centre_eV": -8.68, "lower_mark_eV": -10.3, "upper_mark_eV": -6.9}, "O 2p": {"electrons_per_atom": 5.0, "centre_eV": -7.02, "lower_mark_eV": -10.1, "upper_mark_eV": -4.9}}, "states_at_the_fermi_level_per_eV_per_atom": null, "mean_states_per_eV_per_atom_in_ranges_from_the_fermi_level": {"−1.5 to 0 eV": 1.7, "−0.3 to 0 eV": 8.44, "0 to 0.3 eV": 0.054, "0 to 1.5 eV": 0.14}, "shares_at_the_fermi_level_percent": {"Yb 4f": 99, "O 2p": 1}, "states_at_the_fermi_level_per_eV_per_atom_of_its_element": null}, "structure": {"cell": {"a": 9.01, "b": 5.136, "c": 6.191, "beta": 118.35}, "sites": [["Yb", "4i", 0.2054, 0, 0.6864], ["Cd", "2a", 0, 0, 0], ["B", "4i", 0.4632, 0, 0.2553], ["O", "4i", 0.2918, 0, 0.1299], ["O", "8j", 0.0564, 0.2702, 0.3195]], "relaxed_in": "r²SCAN", "starting_structure": "a calculated one from the Open Quantum Materials Database"}, "ground_state": {"method": "r²SCAN", "program": "our DFT code", "energy_above_hull_meV_per_atom": 240, "magnetic_order": "none"}, "notes_on_the_results": {"notes": ["What a shell has below the lowest energy that is counted, as in the 2s bands of N, O and F, is left out, so its count can be short. That limit may run through a band here, so the marks and centres of B 2p and O 2p may depend on it.", "No value is given for the states at the Fermi level, since the states vary too steeply with energy there for an average to describe them.", "Within 1.5 eV of the Fermi level the density of states, per eV and atom and averaged over about 0.1 eV, is highest (9.70) at −0.10 eV. It stays above half of that from −0.28 to +0.03 eV. Unaveraged, it is under 0.002, as in a gap or a very light band, from about −4.13 to −0.68 eV.", "The remaining notes are on the crystal's structure and ground state.", "r²SCAN puts ytterbium's filled 4f states too high, which often closes a gap. In that functional the crystal's electrons nearly fill whole bands, so the real one may well be a semiconductor."]}, "run_times": {"this_property": ["Our DFT code, r²SCAN single point with density of states (11 atoms, 567 k-points, 3,468-point k-mesh for the density of states): 72 s on 16 vCPUs (Intel Xeon)."]}}